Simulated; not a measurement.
{"material": "amorphous Si₅₂Al₂₉Zr₁₀B₉ oxynitride with 16% N", "nominal_atomic_percent": {"Al": 10.84, "B": 3.36, "N": 10.02, "O": 52.61, "Si": 19.43, "Zr": 3.74}, "how_its_cells_were_made": "The learned potential PET-MAD-S 1.6 cooled 6 melts of about 100 atoms (starting temperature 3800 to 4500 K) at 100 to 120 K/ps, with its pressure corrected to DFT's, to 45% of their starting temperature, and then to 300 K in a few ps. VASP, in r²SCAN+rVV10 without spin, then relaxed each glass's atoms and volume at 0 K. Springs kept the hot anions from pairing. So fast a quench leaves more disorder than a real glass has, and the composition may really crystallise or unmix.", "cell": "Number 5 of 6. One cell's values scatter about the glass's.", "atoms_in_the_cell": {"Al": 11, "B": 3, "N": 10, "O": 52, "Si": 19, "Zr": 4}, "structure": {"method": "A learned potential's quench, last relaxed in r²SCAN+rVV10 by our DFT code.", "cubic_cell_side_angstrom": 10.638, "positions_angstrom": {"Al": [[2.39, 3.41, 3.52], [9.54, 8.14, 1.46], [2.75, 6.43, 8.86], [10.26, 6.27, 9.71], [2.08, 7.72, 0.87], [6.12, 2.49, 7.23], [5.09, 6.74, 0.53], [9.12, 0.68, 0.82], [7.26, 7.86, 10.02], [1.79, 7.76, 3.42], [3.98, 8.97, 7.66]], "B": [[7.3, 9.03, 4.7], [0.78, 0.69, 2.73], [6.33, 5.3, 5.66]], "N": [[6.26, 8.12, 1.08], [0.47, 0.51, 4.08], [5.87, 1.16, 0.12], [10.58, 1.29, 1.72], [3.26, 7.13, 4.45], [5.49, 6.04, 2.53], [2.24, 0.96, 6.58], [4.26, 10.24, 8.91], [1.76, 3.49, 1.72], [2.39, 6.22, 2.24]], "O": [[8.8, 2.42, 5.03], [2.93, 8.76, 2.12], [8.35, 7.09, 2.55], [6.25, 6.25, 9.97], [5.31, 6.19, 5.51], [7.6, 7.39, 8.33], [10.44, 3.63, 6.71], [3.49, 2.32, 8.21], [3.82, 4.4, 3.65], [3.69, 7.12, 7.49], [4.72, 8.82, 6.12], [2.81, 10.03, 4.27], [6.4, 1.0, 8.04], [7.16, 5.39, 6.68], [5.83, 3.24, 2.04], [4.86, 2.3, 6.03], [10.35, 5.32, 2.22], [7.98, 10.2, 4.55], [7.87, 1.2, 2.05], [0.55, 8.05, 1.93], [6.51, 8.6, 3.63], [0.93, 5.88, 6.19], [4.8, 0.0, 2.47], [7.08, 3.63, 10.28], [2.51, 3.78, 6.36], [6.74, 9.62, 9.87], [8.74, 9.67, 1.42], [0.96, 4.0, 4.32], [5.43, 3.9, 8.14], [7.81, 3.08, 7.36], [3.49, 7.05, 10.42], [6.4, 4.34, 4.63], [1.63, 8.98, 10.31], [9.7, 1.26, 7.23], [9.13, 7.47, 10.51], [8.37, 9.73, 7.65], [9.38, 5.93, 4.66], [2.8, 1.97, 4.45], [7.9, 4.61, 2.7], [9.28, 5.1, 9.01], [4.44, 3.43, 10.53], [7.4, 8.2, 5.75], [0.98, 5.87, 0.15], [2.21, 9.2, 7.75], [0.96, 7.11, 8.69], [8.99, 0.81, 9.77], [2.15, 0.72, 2.14], [0.49, 7.92, 4.57], [9.7, 7.6, 6.76], [1.68, 1.64, 10.19], [0.08, 9.96, 8.59], [2.9, 4.76, 8.89]], "Si": [[9.07, 5.62, 3.12], [1.96, 0.62, 4.97], [3.29, 2.33, 6.35], [6.28, 4.44, 3.01], [6.64, 7.42, 2.54], [1.38, 2.02, 1.05], [5.81, 0.24, 9.3], [9.33, 0.17, 8.35], [9.17, 2.66, 6.6], [5.91, 2.86, 0.42], [4.22, 7.31, 5.82], [1.04, 4.29, 5.9], [10.45, 6.85, 5.53], [1.1, 8.74, 8.82], [1.23, 5.12, 1.6], [8.25, 8.21, 7.12], [4.05, 3.67, 8.98], [3.74, 5.96, 3.33], [3.32, 10.19, 2.74]], "Zr": [[2.47, 0.57, 8.65], [9.03, 1.01, 3.76], [7.36, 4.96, 8.68], [6.47, 10.32, 1.4]]}}, "density": {"method": "The volume that VASP's r²SCAN+rVV10 gave after the learned potential's quench.", "known_error": "It was 4% from the measured density (root mean square) in 45 oxide glasses and dense films.", "g_per_cm3": 3.03}, "thermal_conductivity": {"method": "Calculated by the harmonic theory of Allen and Feldman, in r²SCAN+rVV10 without spin, by our plane-wave PAW DFT code. That relaxed the cell's atoms again at its volume, to 0.003 eV/Å, and found its force constants by perturbation theory, at 500 eV and Γ. They were interpolated to 4×4×4 wavevectors, with the long-ranged forces of the Born charges. A mode's diffusivity sums its couplings to the others by the heat flux, and we gave that sum's delta function a Gaussian's standard deviation of 1.5 meV, which is four spacings of the lower half of the modes. The modes have Bose–Einstein statistics, and the structure is frozen at every temperature. Anharmonicity, the long free paths of sound waves, any electrons' heat and a film's interfaces are left out.", "known_error": "It usually reads low, and it failed its check on films. For about 55 bulk oxide glasses at room temperature, it gave a median 0.8 of the measured value, and 0.65 to 1.1 for eight in ten. About a quarter of those were measured as diffusivities, which we multiplied by our own heat capacities. For 19 oxide and nitride films the median was 0.8 too, but that range was 0.5 to 1.6, and it predicted the changes between one laboratory's films no better than assuming none. In–Zn and In–Ga–Zn oxides read 0.45 to 0.75, and no oxide of Hf or Zr could be checked. Other temperatures are nearly unchecked, and the cold values can be much lower still, as Si₃N₄'s was at 100 K.", "at_300_k_w_per_m_k": 0.956, "along_x_y_and_z_at_300_k_w_per_m_k": [0.958, 0.867, 1.04], "by_temperature_w_per_m_k": {"100 K": 0.428, "150 K": 0.629, "200 K": 0.773, "250 K": 0.878, "300 K": 0.956, "400 K": 1.06, "500 K": 1.12, "600 K": 1.16}}, "dielectric_response": {"method": "Perturbation theory in r²SCAN+rVV10 by our DFT code, on a shifted 2×2×2 mesh, with the ions' part from the harmonic modes at Γ. One soft mode can dominate that part in a cell.", "known_error": "These weren't themselves checked against measurements. In 356 oxide cells both constants were a median 2% above those of a method in VASP, whose static constant erred by about 25% against measured oxides. That one was 1.6 to 1.8 times too high for five of nine films with much La or Zr, and only 0.4 to 0.6 of the four highest measured constants, those of Nb₂O₅, SrTa₂O₆, LaLuO₃ and a bismuth borate.", "electronic_dielectric_constant": 2.97, "static_dielectric_constant": 7.37, "mean_born_charges_e": {"Al": 2.75, "B": 2.23, "N": -2.2, "O": -1.84, "Si": 3.31, "Zr": 4.45}}, "run_times": ["r²SCAN+rVV10 relaxation, perturbation theory with a field and Allen–Feldman sums in our DFT code (99 atoms): 264 s on 16 vCPUs (AMD EPYC)."]}